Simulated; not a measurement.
{"formula": "BaCa2Te3", "space_group": "P-3m1", "property": "orbital make-up of the electronic states", "method": {"name": "r²SCAN+rVV10, with Löwdin's projections of the states", "program": "our DFT code", "known_error": "In our tests on 61 crystals, our DFT code and VASP agreed within 0.05 eV on a centre and 1 point on a share nine times in ten, but another choice of orbitals often changes a share by 10 to 60% of itself, and typically moves a centre by 0.1 eV, or by 0.3 for an early metal's d and 0.7 for a metal's p."}, "notes": ["Our DFT code projects the states on free atoms' orbitals, made orthogonal by Löwdin's method, and our own script averages over energy, so counts and shares are approximate.", "A shell's centre is the mean energy of the middle 80% of its filled states, over all its element's atoms, and its marks are the means around their 10% and 90% points. Its count includes its share of the bonds, so a formally empty shell has one too.", "Energies are from the valence-band top, and states are counted down to −17 eV. A shell may have gaps between its marks, so its centre is a mean and needn't be a level. Weight in a distant band can pull a mark far out, and the centre too.", "The shares of the highest filled and the lowest empty state are means over any states that are degenerate with them. Those within 0.3 eV can differ, since a flatter band nearby can outweigh that state.", "The rest of the states lies in shells that aren't named, such as most elements' outer s, or in no orbital, as between the atoms. Most metals' empty p shells aren't projected on, so their neighbours' counts and shares take in part of that weight.", "The empty d shells of Ba and Ca are projected on for the shares, and not for the counts.", "The d shells of Ba and Ca are wide enough to take in part of the neighbours' states, so their weight in the filled states can be too high.", "These states are calculated without spin–orbit coupling, which would split Ba 5p and Te 5p.", "The remaining notes are on the crystal's structure and ground state.", "The gap in r²SCAN+rVV10 is typically 20 to 30% too narrow, by our tests.", "With spin–orbit coupling a gap in r²SCAN+rVV10 is usually too narrow, so it needn't be nearer the real one than the gap without."], "structure": {"cell": {"a": 4.638, "c": 11.419}, "sites": [["Ba", "1a", 0, 0, 0], ["Ca", "2d", "1/3", "2/3", 0.3439], ["Te", "1b", 0, 0, 0.5], ["Te", "2d", "1/3", "2/3", 0.8104]], "relaxed_in": "r²SCAN+rVV10", "starting_structure": "a calculated one from the Alexandria database"}, "values": {"filled_shells": {"Ba 5p": {"electrons_per_atom": 6.0, "centre_eV": -12.84, "lower_mark_eV": -13.1, "upper_mark_eV": -12.2}, "Te 5s": {"electrons_per_atom": 1.8, "centre_eV": -9.85, "lower_mark_eV": -10.3, "upper_mark_eV": -9.6}, "Te 5p": {"electrons_per_atom": 5.4, "centre_eV": -1.46, "lower_mark_eV": -2.5, "upper_mark_eV": -0.7}}, "shares_within_0.3_eV_of_the_valence_band_top_percent": {"Te 5p": 93, "Ca 3d": 3, "Ba 5d": 3, "the rest": 2}, "shares_within_0.3_eV_of_the_conduction_band_bottom_percent": {"Ba 5d": 53, "Ca 3d": 39, "Te 5p": 3, "the rest": 5}, "shares_of_the_highest_filled_state_percent": {"Te 5p": 98, "the rest": 2}, "shares_of_the_lowest_empty_state_percent": {"Ba 5d": 53, "Ca 3d": 41, "Te 5p": 1, "the rest": 5}}, "ground_state": {"method": "r²SCAN+rVV10", "program": "our DFT code", "energy_above_hull_meV_per_atom": 25, "magnetic_order": "none"}, "notes_on_the_results": {"notes": ["The highest energy at which Ba 5p holds most of the states is −12.66 eV, and the next band begins 2.15 eV above that."]}, "run_times": {"this_property": ["Our DFT code, r²SCAN+rVV10 single point with density of states, 2 runs (6 atoms, 108 k-points, 980-point k-mesh for the density of states): 9 to 10 s each on 16 vCPUs (AMD EPYC).", "Of these, the runs added for the analysis of the shells (methods run: r²SCAN+rVV10) used 2.7 vCPU-minutes.", "Of these, the runs added for the analysis of the band edges (methods run: r²SCAN+rVV10) used 2.4 vCPU-minutes.", "A calculation may also rest on runs that weren't added for it."]}}